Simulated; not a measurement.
{"formula": "Ta2C", "space_group": "Pnma", "property": "shifts of the vibrations at Γ with pressure", "method": {"name": "harmonic modes at Γ, from force constants by perturbation theory in r²SCAN, in cells with 2% less and more volume, with the shape and atoms relaxed", "program": "The DFT code, with our own scripts for the modes and their slopes", "known_error": "In our only test on a metal, Sb, the slope was nearly twice the measured one, while in 14 insulators without moments, half of 62 measured slopes, all under 10 cm⁻¹ per GPa, were met within 0.4."}, "notes": ["A Grüneisen parameter is −d ln ν/d ln V, and a slope is that times the frequency over the bulk modulus, both at zero pressure and 0 K.", "In our tests, two codes' Grüneisen parameters differed by up to 0.15 for lines above 170 cm⁻¹, and mostly by up to 0.4 for those from 90 to 150, and none under 90 was compared. For a line near 90 cm⁻¹ that pressure softens fast, they were −5.9 and −4.4.", "In our tests on 20 non-magnetic metals in r²SCAN, 1.5 times the k-points along each axis changed the highest line's Grüneisen parameter by 3% or less in 18, and by 10 and 14% in the other two.", "The k-points can move a metal's low modes far: in our tests a denser mesh raised one by half in one metal, and made a large imaginary one real in another.", "The values leave out spin–orbit coupling."], "caution": "Some of these results are doubtful; see the notes after them.", "values": {"highest_mode_slope_cm-1_per_GPa": 3.1, "highest_mode_gruneisen_parameter": 1.21, "least_gruneisen_parameter_of_modes_from_50_cm-1": 1.1, "modes": [{"frequency_cm-1": 85, "symmetry": "Au", "allowed_in": "neither Raman nor infrared", "gruneisen_parameter": 1.3, "slope_cm-1_per_GPa": 0.4, "kinetic_energy_and_motion": "Ta 98%"}, {"frequency_cm-1": 92, "symmetry": "Ag", "allowed_in": "Raman", "gruneisen_parameter": 1.5, "slope_cm-1_per_GPa": 0.5, "kinetic_energy_and_motion": "Ta 98%"}, {"frequency_cm-1": 96, "symmetry": "B3u", "allowed_in": "infrared", "gruneisen_parameter": 1.6, "slope_cm-1_per_GPa": 0.6, "kinetic_energy_and_motion": "Ta 98%"}, {"frequency_cm-1": 98, "symmetry": "B3g", "allowed_in": "Raman", "gruneisen_parameter": 1.1, "slope_cm-1_per_GPa": 0.4, "kinetic_energy_and_motion": "Ta 98%"}, {"frequency_cm-1": 132, "symmetry": "B1g", "allowed_in": "Raman", "gruneisen_parameter": 1.6, "slope_cm-1_per_GPa": 0.8, "kinetic_energy_and_motion": "Ta 100%"}, {"frequency_cm-1": 140, "symmetry": "B1g", "allowed_in": "Raman", "gruneisen_parameter": 1.4, "slope_cm-1_per_GPa": 0.7, "kinetic_energy_and_motion": "Ta 99%"}, {"frequency_cm-1": 141, "symmetry": "B3g", "allowed_in": "Raman", "gruneisen_parameter": 1.6, "slope_cm-1_per_GPa": 0.8, "kinetic_energy_and_motion": "Ta 100%"}, {"frequency_cm-1": 142, "symmetry": "B2u", "allowed_in": "infrared", "gruneisen_parameter": 1.4, "slope_cm-1_per_GPa": 0.8, "kinetic_energy_and_motion": "Ta 100%"}, {"frequency_cm-1": 142, "symmetry": "Au", "allowed_in": "neither Raman nor infrared", "gruneisen_parameter": 1.5, "slope_cm-1_per_GPa": 0.8, "kinetic_energy_and_motion": "Ta 100%"}, {"frequency_cm-1": 147, "symmetry": "B1u", "allowed_in": "infrared", "gruneisen_parameter": 2.2, "slope_cm-1_per_GPa": 1.2, "kinetic_energy_and_motion": "Ta 100%"}, {"frequency_cm-1": 148, "symmetry": "B2g", "allowed_in": "Raman", "gruneisen_parameter": 1.8, "slope_cm-1_per_GPa": 1.0, "kinetic_energy_and_motion": "Ta 100%"}, {"frequency_cm-1": 149, "symmetry": "Ag", "allowed_in": "Raman", "gruneisen_parameter": 1.9, "slope_cm-1_per_GPa": 1.0, "kinetic_energy_and_motion": "Ta 100%"}, {"frequency_cm-1": 151, "symmetry": "B1u", "allowed_in": "infrared", "gruneisen_parameter": 1.4, "slope_cm-1_per_GPa": 0.8, "kinetic_energy_and_motion": "Ta 100%"}, {"frequency_cm-1": 160, "symmetry": "B2g", "allowed_in": "Raman", "gruneisen_parameter": 1.8, "slope_cm-1_per_GPa": 1.1, "kinetic_energy_and_motion": "Ta 99%"}, {"frequency_cm-1": 176, "symmetry": "B2g", "allowed_in": "Raman", "gruneisen_parameter": 1.14, "slope_cm-1_per_GPa": 0.7, "kinetic_energy_and_motion": "Ta 99%"}, {"frequency_cm-1": 180, "symmetry": "B3u", "allowed_in": "infrared", "gruneisen_parameter": 1.95, "slope_cm-1_per_GPa": 1.3, "kinetic_energy_and_motion": "Ta 99%"}, {"frequency_cm-1": 189, "symmetry": "Ag", "allowed_in": "Raman", "gruneisen_parameter": 1.45, "slope_cm-1_per_GPa": 1.0, "kinetic_energy_and_motion": "Ta 99%"}, {"frequency_cm-1": 192, "symmetry": "B1u", "allowed_in": "infrared", "gruneisen_parameter": 1.32, "slope_cm-1_per_GPa": 0.9, "kinetic_energy_and_motion": "Ta 99%"}, {"frequency_cm-1": 209, "symmetry": "Ag", "allowed_in": "Raman", "gruneisen_parameter": 1.42, "slope_cm-1_per_GPa": 1.1, "kinetic_energy_and_motion": "Ta 99%"}, {"frequency_cm-1": 222, "symmetry": "B2g", "allowed_in": "Raman", "gruneisen_parameter": 1.65, "slope_cm-1_per_GPa": 1.3, "kinetic_energy_and_motion": "Ta 100%"}, {"frequency_cm-1": 228, "symmetry": "B3u", "allowed_in": "infrared", "gruneisen_parameter": 1.52, "slope_cm-1_per_GPa": 1.3, "kinetic_energy_and_motion": "Ta 100%"}, {"frequency_cm-1": 601, "symmetry": "B1u", "allowed_in": "infrared", "gruneisen_parameter": 1.57, "slope_cm-1_per_GPa": 3.5, "kinetic_energy_and_motion": "C 96%; stretches Ta–C"}, {"frequency_cm-1": 603, "symmetry": "Ag", "allowed_in": "Raman", "gruneisen_parameter": 1.49, "slope_cm-1_per_GPa": 3.3, "kinetic_energy_and_motion": "C 97%; stretches Ta–C"}, {"frequency_cm-1": 613, "symmetry": "B2g", "allowed_in": "Raman", "gruneisen_parameter": 1.54, "slope_cm-1_per_GPa": 3.5, "kinetic_energy_and_motion": "C 99%; stretches Ta–C"}, {"frequency_cm-1": 624, "symmetry": "B3u", "allowed_in": "infrared", "gruneisen_parameter": 1.51, "slope_cm-1_per_GPa": 3.4, "kinetic_energy_and_motion": "C 98%; stretches Ta–C"}, {"frequency_cm-1": 640, "symmetry": "B1u", "allowed_in": "infrared", "gruneisen_parameter": 1.41, "slope_cm-1_per_GPa": 3.3, "kinetic_energy_and_motion": "C 98%; stretches Ta–C"}, {"frequency_cm-1": 640, "symmetry": "B3u", "allowed_in": "infrared", "gruneisen_parameter": 1.39, "slope_cm-1_per_GPa": 3.3, "kinetic_energy_and_motion": "C 97%; stretches Ta–C"}, {"frequency_cm-1": 652, "symmetry": "B2g", "allowed_in": "Raman", "gruneisen_parameter": 1.37, "slope_cm-1_per_GPa": 3.3, "kinetic_energy_and_motion": "C 98%; stretches Ta–C"}, {"frequency_cm-1": 670, "symmetry": "Ag", "allowed_in": "Raman", "gruneisen_parameter": 1.37, "slope_cm-1_per_GPa": 3.4, "kinetic_energy_and_motion": "C 99%; stretches Ta–C"}, {"frequency_cm-1": 674, "symmetry": "Au", "allowed_in": "neither Raman nor infrared", "gruneisen_parameter": 1.2, "slope_cm-1_per_GPa": 3.0, "kinetic_energy_and_motion": "C 97%; stretches Ta–C"}, {"frequency_cm-1": 683, "symmetry": "B1g", "allowed_in": "Raman", "gruneisen_parameter": 1.18, "slope_cm-1_per_GPa": 2.9, "kinetic_energy_and_motion": "C 99%; stretches Ta–C"}, {"frequency_cm-1": 685, "symmetry": "B2u", "allowed_in": "infrared", "gruneisen_parameter": 1.24, "slope_cm-1_per_GPa": 3.1, "kinetic_energy_and_motion": "C 97%; stretches Ta–C"}, {"frequency_cm-1": 699, "symmetry": "B3g", "allowed_in": "Raman", "gruneisen_parameter": 1.21, "slope_cm-1_per_GPa": 3.1, "kinetic_energy_and_motion": "C 98%; stretches Ta–C"}], "bulk_modulus_GPa": 274, "percent_change_of_axes_for_1_percent_of_volume": {"a": 0.33, "b": 0.34, "c": 0.33}}, "structure": {"cell": {"a": 10.912, "b": 3.072, "c": 4.934}, "sites": [["Ta", "4c", 0.0456, 0.25, 0.2501], ["Ta", "4c", 0.2043, 0.25, 0.7357], ["C", "4c", 0.3772, 0.25, 0.4908]], "relaxed_in": "r²SCAN", "starting_structure": "a calculated one from the Alexandria database"}, "ground_state": {"method": "r²SCAN", "program": "dft", "energy_above_hull_meV_per_atom": 10, "magnetic_order": "none"}, "notes_on_the_results": {"notes": ["If it's really a metal, free electrons largely hide the infrared lines.", "A separate calculation of its harmonic spectrum, by frozen waves, found no imaginary mode at its own wavevectors.", "The remaining notes are on the crystal's structure and ground state.", "The crystal lies 10 meV per atom above another structure of this formula, a measured one (COD 8101059) in space group P-3m1."]}, "run_times": {"this_property": ["r²SCAN relaxation in a fixed cell, 6 runs (12 atoms, 560 k-points): from 12 s (2 steps) to 20 s (4 steps) on 16 vCPUs (AMD EPYC), summing to 99 s.", "r²SCAN DFPT Γ-point phonons with their ground state, 3 runs (12 atoms, 560 k-points): 10 to 13 min each on 16 vCPUs (AMD EPYC), summing to 35 min.", "Together these used 9.7 vCPU-hours."]}}